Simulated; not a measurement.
{"material": "amorphous Si₆₀La₂₁B₁₉ oxide", "nominal_atomic_percent": {"B": 6.79, "La": 7.5, "O": 64.29, "Si": 21.43}, "how_its_cells_were_made": "The learned potential PET-MAD-S 1.6 cooled 6 melts of about 98 atoms (starting temperature 3900 to 4400 K) at 110 to 120 K/ps, with its pressure corrected to DFT's, to 45% of their starting temperature, and then to 300 K in a few ps. VASP, in r²SCAN+rVV10 without spin, then relaxed each glass's atoms and volume at 0 K. Springs kept the hot anions from pairing. So fast a quench leaves more disorder than a real glass has, and the composition may really crystallise or unmix.", "cell": "Number 4 of 6. One cell's values scatter about the glass's.", "atoms_in_the_cell": {"B": 7, "La": 7, "O": 63, "Si": 21}, "structure": {"method": "A learned potential's quench, last relaxed in r²SCAN+rVV10 by our DFT code.", "cubic_cell_side_angstrom": 11.41, "positions_angstrom": {"B": [[10.49, 10.02, 11.33], [10.06, 5.07, 6.77], [5.82, 9.92, 7.2], [11.11, 4.45, 10.23], [9.93, 6.57, 3.06], [4.37, 3.87, 7.94], [8.66, 8.93, 7.97]], "La": [[1.04, 2.32, 8.38], [3.46, 4.34, 11.15], [0.63, 6.82, 0.25], [4.31, 6.94, 6.99], [8.54, 6.89, 11.35], [4.27, 0.67, 8.6], [8.7, 1.65, 9.64]], "O": [[7.26, 3.73, 5.74], [8.14, 1.7, 7.34], [2.45, 1.95, 4.35], [6.11, 1.73, 9.79], [1.61, 6.09, 2.19], [1.82, 5.87, 4.95], [4.01, 8.13, 8.85], [10.7, 3.34, 9.53], [10.44, 11.05, 3.3], [1.38, 11.0, 4.6], [8.63, 1.28, 2.34], [5.66, 11.21, 6.65], [1.02, 4.49, 10.69], [0.84, 3.92, 3.53], [11.29, 1.73, 4.76], [8.84, 7.18, 3.68], [7.62, 4.0, 8.34], [10.28, 8.69, 0.02], [10.0, 11.0, 0.77], [5.29, 4.33, 4.09], [8.27, 8.35, 6.81], [4.78, 4.01, 6.62], [5.51, 8.83, 6.54], [9.74, 3.75, 6.71], [2.14, 0.1, 9.4], [2.86, 6.62, 10.77], [1.76, 8.85, 10.07], [6.94, 5.64, 10.37], [6.88, 6.6, 5.3], [10.92, 6.17, 3.9], [8.14, 10.08, 2.33], [3.98, 2.11, 11.19], [6.32, 1.5, 1.13], [8.12, 8.48, 9.19], [11.29, 10.6, 10.38], [3.49, 2.98, 8.43], [4.91, 4.52, 1.44], [6.54, 8.49, 3.62], [10.53, 10.82, 5.86], [5.01, 4.74, 8.86], [5.49, 10.05, 1.9], [6.65, 6.37, 7.79], [10.33, 5.59, 10.45], [6.54, 11.09, 4.12], [7.21, 3.51, 2.51], [2.64, 0.78, 6.73], [0.59, 9.92, 7.94], [3.98, 11.21, 4.62], [9.4, 10.04, 8.02], [5.01, 11.18, 10.99], [9.99, 6.43, 1.72], [8.42, 2.84, 0.19], [10.8, 0.85, 8.11], [6.46, 8.97, 11.06], [9.05, 5.98, 6.79], [11.33, 5.55, 6.88], [2.5, 5.55, 7.47], [7.99, 10.97, 10.29], [1.3, 3.54, 6.11], [5.46, 1.89, 5.19], [6.69, 6.05, 2.66], [3.9, 8.88, 0.09], [6.13, 10.06, 8.56]], "Si": [[5.71, 3.47, 5.37], [1.1, 2.79, 4.63], [9.29, 11.23, 2.18], [5.2, 9.77, 0.35], [7.19, 9.73, 9.79], [7.7, 2.33, 1.49], [10.71, 10.79, 7.45], [5.97, 4.56, 2.6], [7.73, 6.83, 6.65], [6.68, 9.95, 2.99], [8.19, 3.21, 6.97], [2.62, 0.51, 5.15], [7.25, 7.07, 3.78], [11.25, 0.09, 4.6], [5.44, 0.29, 5.1], [0.99, 5.55, 3.54], [3.23, 8.09, 10.23], [6.63, 5.14, 8.92], [1.15, 10.24, 9.45], [1.41, 5.18, 6.38], [5.41, 1.4, 11.21]]}}, "density": {"method": "The volume that VASP's r²SCAN+rVV10 gave after the learned potential's quench.", "known_error": "It was 4% from the measured density (root mean square) in 45 oxide glasses and dense films.", "g_per_cm3": 2.96}, "thermal_conductivity": {"method": "Calculated by the harmonic theory of Allen and Feldman, in r²SCAN+rVV10 without spin, by our plane-wave PAW DFT code. That relaxed the cell's atoms again at its volume, to 0.003 eV/Å, and found its force constants by perturbation theory, at 500 eV and Γ. They were interpolated to 4×4×4 wavevectors, with the long-ranged forces of the Born charges. A mode's diffusivity sums its couplings to the others by the heat flux, and we gave that sum's delta function a Gaussian's standard deviation of 1.5 meV, which is four spacings of the lower half of the modes. The modes have Bose–Einstein statistics, and the structure is frozen at every temperature. Anharmonicity, the long free paths of sound waves, any electrons' heat and a film's interfaces are left out.", "known_error": "It usually reads low, and it failed its check on films. For about 55 bulk oxide glasses at room temperature, it gave a median 0.8 of the measured value, and 0.65 to 1.1 for eight in ten. About a quarter of those were measured as diffusivities, which we multiplied by our own heat capacities. For 19 oxide and nitride films the median was 0.8 too, but that range was 0.5 to 1.6, and it predicted the changes between one laboratory's films no better than assuming none. In–Zn and In–Ga–Zn oxides read 0.45 to 0.75, and no oxide of Hf or Zr could be checked. Other temperatures are nearly unchecked, and the cold values can be much lower still, as Si₃N₄'s was at 100 K.", "cautions": ["Some of these results are doubtful; see the notes after them."], "at_300_k_w_per_m_k": 0.626, "along_x_y_and_z_at_300_k_w_per_m_k": [0.615, 0.606, 0.658], "by_temperature_w_per_m_k": {"100 K": 0.353, "150 K": 0.461, "200 K": 0.534, "250 K": 0.587, "300 K": 0.626, "400 K": 0.682, "500 K": 0.717, "600 K": 0.741}, "notes_on_the_results": {"cautions": ["In this cell, some interpolated modes away from Γ are imaginary, and are left out."]}}, "dielectric_response": {"method": "Perturbation theory in r²SCAN+rVV10 by our DFT code, on a shifted 2×2×2 mesh, with the ions' part from the harmonic modes at Γ. One soft mode can dominate that part in a cell.", "known_error": "These weren't themselves checked against measurements. In 356 oxide cells both constants were a median 2% above those of a method in VASP, whose static constant erred by about 25% against measured oxides. That one was 1.6 to 1.8 times too high for five of nine films with much La or Zr, and only 0.4 to 0.6 of the four highest measured constants, those of Nb₂O₅, SrTa₂O₆, LaLuO₃ and a bismuth borate.", "electronic_dielectric_constant": 2.47, "static_dielectric_constant": 7.66, "mean_born_charges_e": {"B": 2.28, "La": 3.82, "O": -1.76, "Si": 3.24}}, "run_times": ["r²SCAN+rVV10 relaxation, perturbation theory with a field and Allen–Feldman sums in our DFT code (98 atoms): 433 s on 16 vCPUs (AMD EPYC)."]}